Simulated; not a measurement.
{"material": "amorphous Mo₆₈Ni₁₈P₁₄", "nominal_atomic_percent": {"Mo": 68.0, "Ni": 18.0, "P": 14.0}, "how_its_cells_were_made": "The learned potential PET-MAD-S 1.6 cooled 6 melts of about 100 atoms (starting temperature 2100 to 2500 K) at 23 to 27 K/ps, with its pressure corrected to DFT's, to 45% of their starting temperature, and then to 300 K in a few ps. VASP, in r²SCAN at one k-point, without spin, then relaxed each glass's atoms and volume at 0 K. So fast a quench leaves more disorder than a real glass has, and the composition may really crystallise or unmix.", "cell": "Number 4 of 6. One cell's values scatter about the glass's.", "atoms_in_the_cell": {"Mo": 68, "Ni": 18, "P": 14}, "structure": {"method": "A learned potential's quench, relaxed in r²SCAN by VASP.", "cubic_cell_side_angstrom": 11.286, "positions_angstrom": {"Mo": [[3.3, 9.53, 4.97], [6.7, 7.23, 11.01], [0.64, 10.66, 9.99], [10.29, 1.45, 6.17], [9.81, 7.09, 6.76], [10.55, 10.2, 7.14], [3.9, 4.7, 6.85], [10.09, 8.2, 2.51], [5.12, 1.04, 10.58], [5.95, 9.61, 3.16], [5.69, 5.47, 9.36], [0.07, 3.78, 10.76], [10.44, 3.5, 2.16], [5.09, 5.24, 0.89], [4.07, 0.55, 8.24], [7.92, 0.45, 6.6], [5.32, 10.79, 6.18], [8.98, 2.01, 0.68], [2.5, 0.79, 5.65], [9.41, 10.5, 4.36], [1.57, 7.73, 3.61], [9.9, 10.26, 0.35], [9.59, 2.82, 8.79], [0.57, 1.66, 8.17], [3.29, 5.01, 4.08], [3.24, 6.71, 8.16], [6.09, 10.32, 8.88], [3.35, 10.26, 10.39], [3.13, 4.88, 10.19], [4.92, 2.27, 5.96], [1.19, 5.72, 5.91], [6.81, 1.7, 8.45], [6.23, 1.27, 1.77], [3.44, 1.11, 1.33], [8.86, 2.1, 3.91], [4.49, 0.67, 3.73], [2.14, 3.94, 1.3], [8.01, 9.21, 10.22], [5.92, 5.06, 4.77], [4.71, 3.31, 2.72], [0.96, 8.43, 0.67], [9.16, 0.01, 8.97], [2.81, 6.64, 1.48], [10.44, 8.49, 9.19], [0.64, 1.43, 1.15], [1.15, 4.35, 8.36], [5.53, 7.96, 6.08], [8.0, 7.6, 4.5], [9.65, 7.27, 0.08], [8.52, 4.92, 11.07], [7.28, 6.1, 6.79], [4.66, 7.19, 3.64], [6.79, 3.14, 10.8], [3.43, 9.35, 2.13], [7.96, 8.97, 7.39], [10.52, 6.19, 4.18], [1.06, 6.28, 10.51], [2.25, 2.42, 3.42], [10.04, 4.44, 6.8], [1.8, 10.62, 7.65], [1.38, 8.35, 6.57], [2.3, 2.13, 10.19], [3.96, 7.67, 10.5], [1.57, 3.19, 5.86], [5.72, 9.97, 0.47], [7.43, 3.86, 2.12], [8.5, 4.74, 4.42], [7.02, 6.52, 2.41]], "Ni": [[8.04, 11.03, 2.04], [1.79, 8.51, 9.25], [10.86, 3.6, 4.6], [7.5, 0.38, 10.84], [3.89, 9.18, 7.85], [7.89, 3.07, 6.33], [0.17, 10.2, 2.55], [7.88, 4.41, 8.59], [10.16, 5.54, 9.16], [4.62, 3.07, 9.0], [0.14, 1.26, 3.97], [2.12, 11.18, 3.26], [8.17, 6.83, 9.05], [5.84, 7.75, 8.52], [0.75, 10.35, 5.03], [0.23, 5.96, 1.63], [7.89, 8.74, 1.57], [6.98, 0.39, 4.2]], "P": [[1.06, 4.85, 3.39], [2.93, 2.57, 7.7], [0.57, 6.7, 8.16], [1.77, 10.67, 0.93], [4.33, 3.11, 0.19], [5.11, 7.77, 1.38], [9.3, 5.69, 2.05], [3.26, 7.04, 5.64], [6.1, 3.91, 7.43], [7.25, 9.72, 5.21], [6.54, 2.61, 4.19], [10.72, 1.39, 10.38], [10.02, 0.57, 2.41], [10.65, 8.54, 5.0]]}}, "density": {"method": "The volume that VASP's r²SCAN gave after the learned potential's quench.", "known_error": "Against 31 measured amorphous metals it was 3% high on average, and its root-mean-square error in a change was 9%.", "g_per_cm3": 9.26}, "resistivity": {"method": "Calculated by the Kubo–Greenwood formula, in r²SCAN without spin, by our plane-wave PAW DFT code, at 500 eV on a shifted 3×3×3 mesh. The formula's delta function is broadened to a half-width of 0.1 eV at 1/e of its height. The conductivity is averaged over the axes. The structure is VASP's relaxed one, with no thermal motion, so the temperature enters only by the Fermi function. Spin–orbit coupling, localisation beyond the cell, and a real sample's impurities, voids and surfaces are left out.", "known_error": "It narrowly missed our bar on 93 measured amorphous metals with under 40% of Mn, Fe and Co. It was about 10% low on average, and the root-mean-square error of the logarithm was 26% (32% among films), against 53% for one constant. By a split made afterwards, the 71 that are based on transition metals give 21% against 28%, with 83% of clearly different pairs in the right order, where our bar is 85%. All ten that measure over 300 µΩ cm came out at 0.4 to 0.7 of that. Only one of the 93 held nitrogen, and none was a boride or phosphide of an early transition metal.", "at_300_k_microohm_cm": 142.0, "at_other_broadenings_microohm_cm": {"0.05 eV": 144.0, "0.2 eV": 137.0, "0.4 eV": 132.0}, "notes_on_the_results": {"cautions": ["Among the checked alloys that were calculated at 100 to 200 µΩ cm, one constant did as well as this method (22%), so a small difference from another such alloy may not be real."]}}, "density_of_states": {"method": "Our sums over the same levels, in r²SCAN without spin, by our plane-wave PAW DFT code, each broadened by exp(−x²/s²) with s = 0.15 eV, and counting both spins.", "known_error": "It wasn't checked against measurements. A measured Sommerfeld coefficient is larger than the bare one, by the electrons' coupling to vibrations and spins.", "at_the_fermi_level_per_ev_and_atom": 0.74}, "run_times": ["r²SCAN ground state and Kubo–Greenwood sums in our DFT code (100 atoms): 274 s on 16 vCPUs (AMD EPYC)."]}